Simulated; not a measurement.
{"formula": "Sr2InSn6", "space_group": "Immm", "property": "optical response and colour of a metal", "method": {"name": "r²SCAN", "program": "dft", "known_error": "In our tests on 21 metals, its reflectance near 633 nm missed the measured one by 4 percentage points in the median, but by 19 to 28 in copper, TiN and AuAl₂, and in an earlier test by 38 in VN."}, "notes": ["The spectrum is that of independent particles, without local fields or spin–orbit coupling. The free electrons' damping isn't calculated, but taken as 0.1 eV. The transitions between bands are smeared by 0.1 eV, and their lifetimes, which would smooth peaks and dips, are left out.", "A reflectance is a flat surface's at normal incidence, and the colour is that of its mirror reflection in daylight. They and ε are means over polarisations. The film is free-standing and has that mean ε, and the sunlight is AM1.5G. The sphere is far smaller than the wavelength, and a value for a range is a mean over photon energy.", "The lowest plasmon is taken as the first energy at which ε₁ rises through zero with an ε₂ under 2, or under 5 if that zero is sharp. The strongest peak of energy loss can lie far higher. Over 8 eV ε₁ often grazes zero, so the plasmon can be many eV wide, and another zero could have counted. Its energy hasn't been tested against measurement.", "The remaining notes are on the crystal's structure and ground state.", "r²SCAN puts grey tin, the reference for Sn, about 0.1 eV per atom too far below white tin, the metal (against the real difference in Mehl et al., arXiv:2010.07168). So a metal's formation energy can be about 0.1 eV too high for each Sn atom, as our fit to measured intermetallics also finds, with a wide scatter. That changes its energy above the hull only where elemental Sn is a competing phase."], "values": {"unscreened_plasma_energy_of_free_electrons_eV": 4.5, "least_unscreened_plasma_energy_over_polarisations_eV": 3.68, "polarisation_of_plasmon_and_onset": "along b", "lowest_plasmon_eV": 12.09, "interband_onset_eV": null, "reflectance_percent": {"450 nm": 61, "550 nm": 58, "633 nm": 56, "650 nm": 55}, "permittivity_at_633_nm": {"ε1": 4.4, "ε2": 25}, "interband_ε2": {"0.5 eV": 32, "0.75 eV": 16, "1 eV": 16, "1.25 eV": 20, "1.5 eV": 21, "2 eV": 25, "3 eV": 17, "5 eV": 4.2}, "colour_CIELAB": {"L*": 80, "a*": 0, "b*": -3, "C*": 3}, "sunlight_absorbed_by_an_opaque_piece_percent": 42, "daylight_through_a_10_nm_film_percent": 18, "width_of_hyperbolic_range_eV": 0.0, "absorption_of_a_small_sphere_in_water_um2_per_um3": {"400 to 700 nm": 12, "700 to 1350 nm": 5.7}, "mean_interband_ε2_from_800_to_2500_nm": 19}, "structure": {"cell": {"a": 4.647, "b": 7.282, "c": 16.74}, "sites": [["Sr", "4i", 0, 0, 0.3837], ["In", "2b", 0, 0.5, 0.5], ["Sn", "4g", 0, 0.2609, 0], ["Sn", "8l", 0, 0.1996, 0.1968]], "relaxed_in": "r²SCAN", "starting_structure": "a calculated one from the Alexandria database"}, "ground_state": {"method": "r²SCAN", "program": "dft", "energy_above_hull_meV_per_atom": 100, "magnetic_order": "none"}, "notes_on_the_results": {"notes": ["The free electrons' plasma energy is 4.50 eV (3.7 along a, 4.9 along b and 4.8 along c). The plasmon is given for light polarised along b, where the crystal conducts best. That polarisation's ε₁ first rises through zero at 1.11 eV, but with an ε₂ of 16 that is too damped to count as a plasmon. The lowest zero that is sharp, or has little loss, is the plasmon at 12.09 eV.", "Up to 8 eV, the mean ε₂ of the transitions between bands has a local peak of 25 at 2.1 eV. For light polarised along b, the ε₂ of the transitions between bands is already over 1 at 0.3 eV, the lowest energy that is looked at, so no onset is given. A clear window, in which it stays under 1 just above the plasmon, is looked for only where the plasmon lies under 5 eV.", "At 633 nm, by axis, ε is 8.7 + 26i along a, 7.8 + 25i along b and −3.2 + 24i along c. Depending on the polarisation, it reflects 54% along a, 54% along b and 59% along c, a contrast of 5 points.", "The absorption of a small sphere of it in water has no strong, clear peak between 0.5 and 5 eV, but rises to 125 μm² per μm³ by 5 eV. The sphere's plasmon needs ε₁ near −3.5 and a small ε₂.", "From 1.32 eV to 2.46 eV, ε₁ is negative for one polarisation and positive for another, and that is the widest of several such stretches. But to count as hyperbolic it has to be larger in size than ε₂ in both, and no such range is 0.05 eV wide. Within that stretch it comes nearest at 1.48 eV, where ε is 15 + 17i along a, 7.7 + 18i along b and −6.4 + 29i along c."]}, "run_times": {"this_property": ["r²SCAN single point with independent-particle optics (9 atoms, 240 k-points, 120-point k-mesh for the optics, 147 bands, k·p interpolation between the k-points): 2.3 min on 4 vCPUs (Intel Xeon)."]}}